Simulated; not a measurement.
{"formula": "Cs(NH3)NH2", "space_group": "Pnma", "property": "Seebeck coefficient against doping and temperature", "of": {"carriers": "electrons"}, "method": {"name": "Boltzmann equation at a constant relaxation time, on HSE06's bands with spin–orbit coupling, as our own script fitted them to its levels and r²SCAN's", "program": "The DFT code and BoltzTraP2 26.3.1", "known_error": "In our only tests with gaps over 1 eV in r²SCAN, on three oxides and TiCoSb, whose gaps reach 2.2 eV, it fell short of all 14 measured coefficients, typically by a third. Our checks add no k-points between the lines that a note describes, so a value can occasionally be off by several times what they show, above all where many bands cross near an edge, as in a supercell."}, "notes": ["Each mass is that of one parabolic band with as many electrons and the same conductivity or Seebeck coefficient.", "The values without an axis are for grains of all orientations side by side.", "While one sign of carrier conducts, the coefficient depends on how the relaxation time changes with energy, and not on its length. The second set of values has scattering in proportion to the density of states, which in doped crystals missed measurements by more, nearly always falling short, and sometimes had the wrong sign.", "The highest power factor is sought among the dopings of 10¹⁷ to 10²¹ per cm³ that give the coefficient the carriers' own sign, and leave the Fermi level within 0.5 eV of the gap.", "Doping only moves the Fermi level in the static crystal's bands, which is crude at 10²¹ per cm³. Phonon drag and polarons are left out, and whether the crystal can be so doped or so heated isn't calculated.", "The remaining notes are on the crystal's structure and ground state.", "The gap in r²SCAN is typically 20 to 30% too narrow, by our tests."], "caution": "The crystal's structure or ground state is in some doubt; see the notes after the results.", "values": {"net_doping_per_cm3": [1e+18, 1e+19, 1e+20, 1e+21], "seebeck_coefficient_microvolt_per_K": {"300 K": [-384, -196, -59, null], "600 K": [-475, -280, -111, null], "900 K": [-528, -332, -151, null]}, "seebeck_coefficient_with_scattering_by_density_of_states_microvolt_per_K": {"300 K": [-340, -155, -37, null], "600 K": [-427, -234, -76, null], "900 K": [-479, -283, -109, null]}, "seebeck_coefficient_by_axis_microvolt_per_K": {"a": {"300 K": [-385, -196, -60, null], "600 K": [-476, -281, -112, null], "900 K": [-530, -334, -154, null]}, "b": {"300 K": [-384, -195, -59, null], "600 K": [-474, -279, -110, null], "900 K": [-527, -330, -150, null]}, "c": {"300 K": [-384, null, -59, null], "600 K": [-474, -280, -110, null], "900 K": [-528, -331, -150, null]}}, "conductivity_over_relaxation_time_1e18_per_ohm_m_s": {"300 K": [0.065, 0.64, 6.1, null], "600 K": [0.063, 0.63, 6.0, null], "900 K": [0.061, 0.61, 5.9, null]}, "conductivity_over_relaxation_time_by_axis_1e18_per_ohm_m_s": {"a": {"300 K": [0.068, 0.68, 6.5, null], "600 K": [0.066, 0.66, 6.4, null], "900 K": [0.065, 0.65, 6.3, null]}, "b": {"300 K": [0.068, 0.67, 6.4, null], "600 K": [0.066, 0.65, 6.2, null], "900 K": [0.063, 0.63, 6.1, null]}, "c": {"300 K": [0.059, null, 5.5, null], "600 K": [0.057, 0.57, 5.4, null], "900 K": [0.055, 0.55, 5.3, null]}}, "fermi_level_above_the_conduction_band_bottom_eV": {"300 K": [-0.05, 0.02, 0.17, null], "600 K": [-0.15, -0.03, 0.16, null], "900 K": [-0.28, -0.1, 0.14, null]}, "conductivity_mass_in_electron_masses": {"300 K": [0.44, 0.44, 0.46, null], "600 K": [0.45, 0.45, 0.47, null], "900 K": [0.46, 0.46, 0.48, null]}, "seebeck_mass_in_electron_masses": {"300 K": [0.43, 0.43, 0.44, null], "600 K": [0.43, 0.43, 0.44, null], "900 K": [0.44, 0.44, 0.44, null]}, "highest_power_factor_over_relaxation_time_1e10_W_per_m_K2_s": {"300 K": 2.7, "600 K": 7.5, "900 K": 14}, "doping_at_that_power_factor_per_cm3": {"300 K": 2e+19, "600 K": 7e+19, "900 K": 1e+20}, "seebeck_coefficient_at_that_power_factor_microvolt_per_K": {"300 K": -133, "600 K": -132, "900 K": -134}, "gap_of_these_bands_eV": 3.62}, "structure": {"cell": {"a": 7.015, "b": 5.636, "c": 9.813}, "sites": [["Cs", "4c", 0.2047, 0.25, 0.0541], ["N", "4c", 0.1217, 0.25, 0.3695], ["N", "4c", 0.387, 0.25, 0.7231], ["H", "4c", 0.1164, 0.25, 0.4738], ["H", "4c", 0.2426, 0.25, 0.7121], ["H", "4c", 0.2658, 0.25, 0.3522], ["H", "8d", 0.0882, 0.6009, 0.282]], "relaxed_in": "r²SCAN", "starting_structure": "a calculated one from the Materials Project"}, "ground_state": {"method": "r²SCAN", "program": "dft", "energy_above_hull_meV_per_atom": 15, "magnetic_order": "none"}, "notes_on_the_results": {"notes": ["The bands are r²SCAN's, corrected by a fit to HSE06's own levels at 39 k-points. Near the edges the fit misses a point that is left out of it by about 1 meV, on average.", "The bands have a gap of 3.62 eV, against a gap of 2.81 eV in r²SCAN with spin–orbit coupling.", "Within 0.3 eV of their bottom, the conduction bands have minima at Γ (one valley).", "The sums count the calculated bands' states within 1.2 eV of the band edges, with BoltzTraP2's limit on the Fermi function's argument (fd._FD_XMAX) set to 60. For the second set, our script finds the mean squared velocity at each energy in bins of 0.005 meV, on up to eight randomly shifted k-meshes.", "BoltzTraP2 interpolated the bands from 289 k-points that symmetry leaves distinct, and misses further points near the edges by about 1 meV. The crystal's lattice planes lie up to 9.8 Å apart, so each k-point near a band edge was put on a line of 12 across the zone, at right angles to those planes. As a check, the sums were repeated with lines of half as many, and with a Fourier series that is smoother from one line to the next, each time with other random shifts. That changes the given tables of Seebeck coefficients and conductivities by 5% or less, with a coefficient's size taken as at least 86 μV/K and at most 500. Any that it changes by over 5%, or doesn't give, is null, as is an axis's coefficient wherever its conductivity is. So is any mass or power factor that rests on one, or itself changes by over 10%, or whose best doping isn't settled.", "A Seebeck coefficient is also null where the Fermi level would lie over 0.5 eV beyond the gap, which wasn't calculated.", "The remaining notes are on the crystal's structure and ground state.", "The crystal lies 15 meV per atom above another structure of this formula, one from the Materials Project in space group Pnma too but with its atoms arranged differently."]}, "run_times": {"this_property": ["r²SCAN+SOC single point with band energies, 4 runs (32 atoms, 24 k-points): from 5 s (bands at 6 k-points) to 52 s (bands at 80 k-points) on 16 vCPUs, summing to 1.8 min.", "Gaussian-process model of a hybrid's correction to the bands, 3 runs: 1 s each on 4 vCPUs (Intel Xeon), summing to 3 s.", "HSE06+SOC single point with band energies, 2 runs (32 atoms, 12 k-points, light settings): 2.2 min (bands at 15 k-points) and 3.4 min (bands at 18 k-points) on 16 vCPUs (Intel Xeon).", "r²SCAN+SOC single point with band energies, 2 runs (32 atoms, 24 k-points, bands at 94 k-points): 63 to 78 s each on 16 vCPUs (Intel Xeon).", "BoltzTraP2, band interpolation and Boltzmann transport, 3 runs (32 atoms, 6 bands): from 8 s to 8 s (both of those: 289 irreducible k-points) on 4 vCPUs (Intel Xeon), summing to 24 s.", "BoltzTraP2, band interpolation and search for valleys (32 atoms, 6 bands, 107 irreducible k-points): 2 s on 4 vCPUs (Intel Xeon).", "Together these used 2.6 vCPU-hours."]}}